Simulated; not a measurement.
{"formula": "Tb3Al2", "space_group": "P4_2/mnm", "property": "relaxed structure and formation energy", "method": {"name": "r²SCAN", "program": "our DFT code", "known_error": "On compounds of trivalent lanthanides with 4f in the core in our tests, it missed measured volumes by 1.5% and five formation enthalpies by 0.1 eV per atom on average. Its competing phases and elements may have used one too. Put on one zero, their energies agreed within 0.13 meV per atom in nine of ten, but about one magnetic run in fifty ended in another state."}, "notes": ["A learned potential took the relaxation's first steps, and DFT finished it. No distortion of lower symmetry was looked for, except any that an order of spins or orbitals brings, so the crystal may be unstable against one.", "The hull is built from a list of measured and predicted phases of these elements, in the same method. Most of those were relaxed by a learned potential and then loosely by DFT, which in a few left the potential's cell as it was.", "The states at the Fermi level are averaged over about 0.1 eV.", "A label such as Tb1 counts that element's sites, in the structure's order.", "Tb is calculated as trivalent, with its 4f electrons held in the core, so their moment and levels are left out. Its PAW file is pslibrary's, regenerated with an added f projector that was set by agreement with VASP."], "caution": "Some of these results are doubtful; see the notes after them.", "structure": {"cell": {"a": 8.259, "c": 7.63}, "sites": [["Tb", "4d", 0, 0.5, 0.25], ["Tb", "4f", 0.1507, 0.1507, 0], ["Tb", "4g", 0.2975, 0.7025, 0], ["Al", "8j", 0.382, 0.382, 0.1936]], "relaxed_in": "r²SCAN", "before_relaxation": {"source": "a calculated one from the Materials Project", "space_group": "P4_2/mnm", "cell": {"a": 8.238, "c": 7.651}, "sites": [["Tb", "4d", 0, 0.5, 0.25], ["Tb", "4f", 0.1514, 0.1514, 0], ["Tb", "4g", 0.2969, 0.7031, 0], ["Al", "8j", 0.3828, 0.3828, 0.1923]]}}, "values": {"formation_energy_eV_per_atom": -0.376, "energy_above_hull_meV_per_atom": 18, "band_gap_eV": 0.0, "states_at_fermi_level_per_eV_per_atom": 0.71, "unenhanced_sommerfeld_coefficient_mJ_per_K2_per_mol_of_atoms": 1.68, "density_g_per_cm3": 6.77, "volume_Å3_per_atom": 26.03, "magnetic_order_without_4f_moments": "antiferromagnetic", "kind_of_order_is_decided_in_this_method": true, "net_moment_without_4f_moments_μB_per_formula_unit": 0.0, "dimensions_of_bonding": 3, "is_polar": false, "nearest_neighbours_Å": {"Al–Al": 2.76, "Tb–Al": 3.08}, "neighbours": {"Tb1": "4 Al at 3.33 Å and 10 Tb (4 at 3.53, 4 at 3.68 and 2 at 3.82 Å)", "Tb2": "6 Al (2 at 3.08 and 4 at 3.24 Å) and 9 Tb at 3.52 to 3.90 Å", "Tb3": "6 Al (4 at 3.11 and 2 at 3.14 Å) and 8 Tb (4 at 3.53, 2 at 3.86 and 2 at 3.90 Å)", "Al": "2 Al at 2.76 and 2.95 Å and 8 Tb at 3.08 to 3.33 Å"}, "lowest_mixture_of_other_formulas": [{"formula": "Tb2Al", "space_group": "Pnma", "share_of_atoms": 0.6, "formation_energy_eV_per_atom": -0.336, "structure_is_from": "the Materials Project"}, {"formula": "TbAl", "space_group": "Pbcm", "share_of_atoms": 0.4, "formation_energy_eV_per_atom": -0.481, "structure_is_from": "the Materials Project"}], "energy_above_that_mixture_meV_per_atom": 18}, "measured": ["The measured Curie temperature is 203 K, by magnetisation measurements, on a levitation-melted sample (Barbara et al., Journal of Applied Physics, 1968). The calculation holds the 4f electrons of Tb in the core, and so leaves out their moments.", "Measured on Tb3Al2 (phase not stated): density 6.833 g/cm³ (X-ray density)."], "notes_on_the_results": {"notes": ["Its only moments lie outside the 4f shells of Tb. The real crystal's order would be set by the 4f moments, which are left out.", "The formation energy is relative to hcp Tb (with weak ferromagnetic 5d moments in r²SCAN; another order or stacking of that metal may lie slightly lower) and fcc Al.", "Another structure of this formula, one built by analogy with a form of Tb₃Ga₂, in space group I4/mcm, lies 2 meV per atom below the crystal, which counts as a tie, and its volume is about 2% larger.", "The relaxed crystal is itself among the listed phases, one from the Materials Project, and the Materials Project or the COD lists a sample in its space group.", "Formation energies here have false steps from one lanthanide to the next. The energy above the hull mostly cancels these steps. These calculations overstate the lanthanides' contraction. In our r²SCAN tests against measured cells, insulators' volumes were typically 2% too large with Pr or Nd and 1 to 2% too small with Dy to Tm, against 0.5% too large with Y, La or Lu.", "Only some starts reach its moments, and DFT often gives such a metal moments that the real one lacks, so this one's may not be real."]}, "run_times": {"relaxation_and_ground_state": ["The learned potential PET-OMat, first guess at the structure, which DFT may not use (20 atoms): 8 s on 4 vCPUs (Intel Xeon).", "Our DFT code, r²SCAN single point (20 atoms, 3×3×3 k-mesh, spin-polarised): 47 s on 4 vCPUs (AMD EPYC).", "Our DFT code, r²SCAN single point, 2 runs (20 atoms, 72 k-points, spin-polarised, light settings): 48 to 61 s each on 16 vCPUs (AMD EPYC).", "Our DFT code, r²SCAN relaxation, 2 runs (20 atoms): 18 s (5×5×5 k-mesh, 5 steps) and 3.0 min (180 k-points, spin-polarised, 4 steps) on 16 vCPUs (AMD EPYC).", "Our DFT code, r²SCAN single point (20 atoms, 72 k-points, light settings): 19 s on 4 vCPUs (AMD EPYC).", "Our DFT code, r²SCAN single point, 14 runs (20 atoms): from 11 s (180 k-points) to 1.9 min (180 k-points, spin-polarised) on 16 vCPUs (AMD EPYC), summing to 8.6 min.", "Our DFT code, r²SCAN single point with band energies (20 atoms, 180 k-points, bands at 114 k-points, spin-polarised): 3.2 min on 16 vCPUs (AMD EPYC).", "Together these used 4.6 vCPU-hours."]}}